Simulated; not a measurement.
{"formula": "MgHgSe2", "space_group": "Cm", "property": "lattice thermal conductivity", "of": {"temperature_K": 300}, "method": {"name": "the phonons' Boltzmann equation with three-phonon, four-phonon and isotope scattering, and wave-like tunnelling between branches, on forces from r²SCAN+rVV10", "program": "The DFT code, phono3py 4.13 and FourPhonon 1.3, with our own scripts for the force constants", "known_error": "In our test of r²SCAN near 300 K on 7 crystals with such strongly damped phonons, it was typically a factor of 1.4 from the measured value, and mostly too low."}, "notes": ["Mg and Hg are ordered here on sites with like surroundings, over which a real sample may mix them at random. The conductivity is the ordered model's. Scattering by disorder is left out, so the disordered alloy's may be several times lower, above all where it mixes unlike masses.", "The conductivity is a mean over directions, for the perfect lattice as it is at 0 K, whether or not that survives to this temperature.", "The force constants were fitted to the forces in 178 randomly displaced supercells, with Born charges found by perturbation theory with r²SCAN.", "The strongest bonds set the cubic forces' share, which says little of a loosely held atom.", "The carriers' medians are weighted by the heat that each mode carries, and that of the free path needn't be the product of the other two. These medians follow whichever modes still carry the heat, so more scattering can raise them.", "Branches are counted from the lowest at each wavevector.", "The phonons' mesh has 1,350 wavevectors, and a listed mode's share of the heat is that of all its equivalent wavevectors together. The modes nearest Γ also stand for the longer waves that the mesh misses, so their shares, and those of the lowest frequencies, depend on the mesh. The four-phonon rates are sampled at random, so the lifetime and share of a mode that is scattered mostly that way can be far off.", "Tunnelling between branches is in the conductivity, and is left out of the shares of the heat and of the medians.", "An element's sites are numbered in the order in which the structure lists them.", "Wavevectors q are in the reciprocal axes of the conventional cell.", "The values leave out spin–orbit coupling.", "The remaining notes are on the crystal's structure and ground state.", "Without spin–orbit coupling, a narrow gap in r²SCAN+rVV10 of a compound of Sb, Te, Hg or Tl can be too wide as well as too narrow."], "caution": "Some of these results are doubtful; see the notes after them.", "structure": {"cell": {"a": 14.17, "b": 4.289, "c": 7.339, "beta": 100.29}, "sites": [["Mg", "2a", 0, 0, 0], ["Mg", "2a", 0.2525, 0, 0.7483], ["Hg", "2a", 0.5027, 0, 0.5032], ["Hg", "2a", 0.75, 0, 0.2372], ["Se", "2a", 0.0693, 0, 0.7], ["Se", "2a", 0.3118, 0, 0.4379], ["Se", "2a", 0.5585, 0, 0.1754], ["Se", "2a", 0.8164, 0, 0.9197]], "relaxed_in": "r²SCAN+rVV10", "starting_structure": "a calculated one from the Alexandria database"}, "values": {"conductivity_W_per_m_K": 0.77, "conductivity_by_axis_W_per_m_K": {"a": 0.6, "b": 1.1, "c": 0.61}, "isotopically_pure_conductivity_W_per_m_K": 0.78, "conductivity_in_100_nm_grains_W_per_m_K": 0.63, "conductivity_by_axis_within_one_100_nm_grain_W_per_m_K": {"a": 0.46, "b": 0.98, "c": 0.45}, "frequency_below_which_heat_is_carried_in_100_nm_grains_cm-1": {"50%": 56, "90%": 98}, "percent_of_heat_by_the_lowest_three_branches_in_100_nm_grains": 31, "lattice_thermal_diffusivity_mm2_per_s": 0.54, "isochoric_heat_capacity_MJ_per_m3_K": 1.43, "heat_carriers": {"median_free_path_nm": 6.7, "median_speed_km_per_s": 1.6, "median_lifetime_ps": 3.9, "percent_of_heat_capacity_that_carries_half_the_heat": 1.6}, "frequency_below_which_heat_is_carried_cm-1": {"50%": 34, "90%": 93}, "percent_of_heat_by_frequency_cm-1": {"0 to 20": 39, "20 to 40": 14, "40 to 60": 9, "60 to 80": 20, "80 to 100": 12, "100 to 120": 4, "over 120": 3}, "percent_of_heat_by_branch": {"1": 18, "2": 21, "3": 5, "4": 6, "5": 4, "6": 3, "7 to 24": 43}, "modes_that_carry_the_most_heat": [{"branch": 2, "at": "q = (0, 1/15, 0)", "equivalent_wavevectors": 2, "frequency_cm-1": 10, "speed_km_per_s": 2.1, "lifetime_ps": 81, "percent_of_heat": 3.1}, {"branch": 2, "at": "q = (0, 1/15, 1/9)", "equivalent_wavevectors": 4, "frequency_cm-1": 12, "speed_km_per_s": 2.2, "lifetime_ps": 42, "percent_of_heat": 2.7}, {"branch": 1, "at": "q = (0, 0, 1/9)", "equivalent_wavevectors": 2, "frequency_cm-1": 8, "speed_km_per_s": 1.6, "lifetime_ps": 120, "percent_of_heat": 2.5}, {"branch": 2, "at": "q = (1/5, 0, 0)", "equivalent_wavevectors": 2, "frequency_cm-1": 7, "speed_km_per_s": 1.5, "lifetime_ps": 150, "percent_of_heat": 2.5}, {"branch": 2, "at": "q = (1/5, 0, −1/9)", "equivalent_wavevectors": 2, "frequency_cm-1": 11, "speed_km_per_s": 2.5, "lifetime_ps": 57, "percent_of_heat": 2.5}, {"branch": 2, "at": "q = (0, 0, 1/9)", "equivalent_wavevectors": 2, "frequency_cm-1": 9, "speed_km_per_s": 1.6, "lifetime_ps": 97, "percent_of_heat": 2.0}, {"branch": 1, "at": "q = (1/5, 0, 0)", "equivalent_wavevectors": 2, "frequency_cm-1": 6, "speed_km_per_s": 1.4, "lifetime_ps": 140, "percent_of_heat": 1.9}, {"branch": 1, "at": "q = (1/5, 1/15, 0)", "equivalent_wavevectors": 4, "frequency_cm-1": 8, "speed_km_per_s": 1.6, "lifetime_ps": 43, "percent_of_heat": 1.4}], "heat_capacity_weighted_anharmonic_linewidth_percent_of_frequency": 6.0, "that_linewidth_without_four_phonon_scattering_percent": 4.0, "cubic_forces_at_classical_thermal_displacements_percent_of_harmonic": 25, "four_phonon_percent_of_heat_carrying_phonons_scattering": 37, "tunnelling_percent_of_conductivity": 15}, "ground_state": {"method": "r²SCAN+rVV10", "program": "dft", "energy_above_hull_meV_per_atom": 35, "magnetic_order": "none"}, "notes_on_the_results": {"notes": ["The conductivity would be 73% higher without four-phonon scattering, and 1% lower in the relaxation-time approximation.", "Our own correction for the longest sound waves, which phono3py's mesh samples poorly, gives 10% of the conductivity.", "The grains' walls are taken to scatter every phonon. The conductivity in grains includes 0.12 W/(m K) of tunnelling, which was calculated again with the walls' scattering added to the modes' widths. The values by axis within one grain include tunnelling.", "Tunnelling isn't calculated again for the mean values without four-phonon scattering and with one isotope of each element, but is held at 0.11 W/(m K).", "By the fitted force constants, the lowest optical mode at Γ is 19 cm⁻¹, moving the atoms mostly along b, with 83% of its kinetic energy on Hg (42% on Hg2 and 41% on Hg1) and 17% on Se; and the lowest mode of the waves that double the cell, at the zone-boundary point q = (1, 0, 0), is 17 cm⁻¹, moving the atoms mostly along b, with 81% of its kinetic energy on Hg (64% on Hg2 and 18% on Hg1) and 18% on Se (14% on Se2). Under 40 cm⁻¹ the fit can be off by tens of cm⁻¹, and can hide a weak instability. A mode can be low because its atoms are heavy, so these shares needn't show which atom is held most loosely.", "At 300 K its phonons are strongly damped. Heat then also shifts their frequencies, which is left out, and can change the value by a third or more.", "A separate calculation of its harmonic spectrum, by frozen waves, found no imaginary mode at its own wavevectors."]}, "run_times": {"this_property": ["Drawing of randomly displaced supercells: 1 s on 4 vCPUs (AMD EPYC).", "r²SCAN+rVV10 single point, 158 runs: from 8 s (32 atoms, 2×2×2 k-mesh) to 41 s (40 atoms, 2×2×2 k-mesh) on 16 vCPUs, summing to 35 min.", "r²SCAN+rVV10 single point, 24 runs (24 atoms): from 15 s to 24 s (both of those: 2×2×2 k-mesh) on 4 vCPUs (AMD EPYC), summing to 7.6 min.", "r²SCAN DFPT permittivity and Born charges with their ground state (8 atoms, 120 k-points, 945-point k-mesh for the density and further k-points of its own for the field's response): 2.2 min on 16 vCPUs (AMD EPYC).", "phono3py and FourPhonon, phonon Boltzmann transport with three-phonon scattering and randomly sampled four-phonon processes, after a fit of force constants to given forces (8 atoms, 1,350 three-phonon q-points): 5.4 min on 16 vCPUs (AMD EPYC).", "Together these used 12 vCPU-hours."]}}